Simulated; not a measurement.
{"formula": "LiSrYS3", "space_group": "C2/m", "property": "electric field gradients and quadrupole couplings", "method": {"name": "r²SCAN", "program": "dft", "known_error": "In our tests on 74 crystals, 83 quadrupole couplings of various elements lay typically 10% from the measured ones, and within 25% four times in five, though small ones can be far off."}, "notes": ["The gradients are for atoms at rest. Vzz is the tensor's principal value of largest size. A coupling is the size of eQVzz/h, for the isotope's tabulated quadrupole moment Q (Stone, IAEA, INDC(NDS)-0833, 2021). A site's number counts its element's sites in the structure's order.", "The remaining notes are on the crystal's structure and ground state.", "The gap in r²SCAN is typically 20 to 30% too narrow, by our tests."], "caution": "Some of these results are doubtful; see the notes after them.", "values": {"sites": {"Li": {"Vzz_1e21_V_per_m2": -0.127, "asymmetry": 0.22, "Vzz_axis": "along c (towards a neighbouring S)", "isotope": "7Li", "quadrupole_coupling_size_MHz": 0.123, "highest_NQR_line_MHz": 0.062}, "Sr": {"Vzz_1e21_V_per_m2": 3.28, "asymmetry": 0.03, "isotope": "87Sr", "quadrupole_coupling_size_MHz": 24.2, "highest_NQR_line_MHz": 4.03}, "Y": {"Vzz_1e21_V_per_m2": -1.01, "asymmetry": 0.28}, "S1": {"Vzz_1e21_V_per_m2": 1.2, "asymmetry": 0.99, "isotope": "33S", "quadrupole_coupling_size_MHz": 2.02, "highest_NQR_line_MHz": 1.16}, "S2": {"Vzz_1e21_V_per_m2": 1.14, "asymmetry": 0.06, "isotope": "33S", "quadrupole_coupling_size_MHz": 1.91, "highest_NQR_line_MHz": 0.957}, "S3": {"Vzz_1e21_V_per_m2": -0.72, "asymmetry": 0.3, "isotope": "33S", "quadrupole_coupling_size_MHz": 1.2, "highest_NQR_line_MHz": 0.61}, "S4": {"Vzz_1e21_V_per_m2": -0.64, "asymmetry": 0.24, "isotope": "33S", "quadrupole_coupling_size_MHz": 1.08, "highest_NQR_line_MHz": 0.546}}}, "structure": {"cell": {"a": 16.955, "b": 3.966, "c": 8.319, "beta": 104.23}, "sites": [["Li", "4i", 0.0014, 0, 0.7009], ["Sr", "4i", 0.3661, 0, 0.9349], ["Y", "4i", 0.3346, 0, 0.4122], ["S", "2a", 0, 0, 0], ["S", "2d", 0, 0.5, 0.5], ["S", "4i", 0.1676, 0, 0.3593], ["S", "4i", 0.1747, 0, 0.8141]], "relaxed_in": "r²SCAN", "starting_structure": "a calculated one, made by putting other elements into a structure from the Materials Project or the Crystallography Open Database and relaxing it with the learned potential PET-OMat"}, "ground_state": {"method": "r²SCAN", "program": "dft", "energy_above_hull_meV_per_atom": 1, "magnetic_order": "none"}, "notes_on_the_results": {"notes": ["Where the asymmetry is near 1, Vzz's sign and axis say little."]}, "run_times": {"this_property": ["r²SCAN single point with electric field gradients (12 atoms, 160 k-points): 23 s on 4 vCPUs (Intel Xeon)."]}}